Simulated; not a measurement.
{"step": "C2H4* → CH2CH* + H*", "face": "Co(0001)", "about": "Part of a network of reactions for the thermal atomic layer deposition of Co on itself. The slab was cut from the crystal at rev-vdW-DF2's lattice (a = 2.478, c = 4.003 Å), and is 6.0 Å thick, with its lowest 50% of atoms held. It's a magnet in rev-vdW-DF2, with up to 1.7 μB on an atom, and the learned potentials that proposed its structures take no spin. In rev-vdW-DF2's tests of this slab with Cl, CO and an adatom, a finer k-mesh than the energies' moved an energy of adsorption by up to 0.02 eV (1.2%), a wider cell (where the site was the same) by 0.01 eV (0.7%), and more held layers by 0.02 eV (0.9%), where the percentages are of those energies' mean size. r²SCAN+rVV10 makes the clean slab a stronger magnet than rev-vdW-DF2 does (1.80 μB an atom against 1.67), and can stand apart on it: counted from CH₄ and H₂, it puts a C atom 0.67 eV higher, against at most 0.13 on the pure metals without spin.", "method": "Plane-wave PAW DFT in our DFT code. rev-vdW-DF2 made the structures and vibrations, from starts that learned potentials proposed, and r²SCAN+rVV10, optB88-vdW and RPBE are single points on those structures. optB88-vdW is close kin to rev-vdW-DF2, so their agreement shows little, and RPBE has no dispersion, so it binds large fragments too weakly. A star marks what is adsorbed. Each fragment is alone in its cell on a clean face, where a film that grows is crowded and rough. Energies are electronic, with no zero-point energy unless they say so. The slab is Co64, with its lowest 32 atoms held, in a cell of 0.85 nm² by 22.5 Å, with a dipole correction. Its k-mesh is 2×2 shifted for structures and 3×3 shifted for energies, which are extrapolated from a Gaussian smearing of 0.2 eV. Each energy had a search for lower electronic states. rev-vdW-DF2's also tested for a magnet, and the other methods have spin only where it found one. Wavenumbers are with the slab held still, so by the reduced mass the stretch of a bond to one of its atoms is too low, by up to about half where that atom is much the lighter. Reactants and products are each at their lowest found, and apart, from runs that aren't among those timed here. Free molecules and solids were relaxed in rev-vdW-DF2 too, in cells and meshes of their own, and each method has one cutoff for them and the slab. Atoms count as bonded within 1.22 times the sum of their covalent radii plus 0.1 Å, and hollows of different stacking aren't told apart.", "search": "The learned potential PET-MAD began 18 scans and 40 guesses with the bonds half made, and refined the lowest, which it also tried at 24 other places. Another learned potential climbed from 32 copies of the lowest tops. DFT tried 4 of the lowest paths, and a lower one may exist. Moves between sites and conformers are taken to be faster than the step. One calculator jumped between all these structures, which is the likely cause of any warning on its trajectory's energy.", "known_errors": ["Against 15 barriers of small molecules on Ru, Rh, Ir and NiAl, derived from measurements (three are those of functionals that match molecular beams, one of them RPBE), the mean absolute error was 0.41 eV (46% of the mean size) in rev-vdW-DF2, 0.50 (55%) in r²SCAN+rVV10, 0.35 (39%) in optB88-vdW and 0.16 (18%) in RPBE. On average rev-vdW-DF2 put the 7 from the gas 0.56 eV (77%) too low, the 5 splittings on the surface 0.29 eV (31%) too low and the 3 recombinations 0.28 eV (22%) too high. In rev-vdW-DF2, 29 differences between them of over 0.2 eV (0.87 on average) were 58% off, and 86% had the right sign. So rev-vdW-DF2 missed our pass mark (0.2 eV and 25%, with differences under 50% off and 85% right in sign). RPBE met it. Trends between faces are barely tested. No measured case had a halogen, a precursor or a large ligand, or was on Mo or a silicide.", "A random 162 steps were searched again on PET-MAD alone, about three times as hard and from another seed. In rev-vdW-DF2 its top was over 0.1 eV lower (about 14% of a typical barrier) in 24, and that much higher in 11. Only 10 of the lower ones were converged saddles that lead to the products, and those were at most 0.5 eV lower.", "As a test of the program alone, VASP made r²SCAN+rVV10 single points on the same structures for 1099 steps of smaller fragments without spin. Its barriers differed from our DFT code's by a mean 0.004 eV (0.6% of their mean size), and by at most 0.03."], "outcome": "The top is a saddle that was converged on DFT's forces, with a negative curvature along its mode. DFT relaxations from its two sides gave the structures before and after it. Those could stop at 0.05 eV/Å, so either may be a shelf and no true minimum.", "top_above_the_reactants_eV": {"rev-vdW-DF2": 0.52, "r²SCAN+rVV10": 0.65, "optB88-vdW": 0.61, "RPBE": 0.68, "range": "0.16 eV, 26% of their mean size (0.13 eV without RPBE)"}, "top_above_the_free_molecule_eV": {"rev-vdW-DF2": -0.63, "r²SCAN+rVV10": -0.68, "optB88-vdW": -0.44, "RPBE": 0.41, "range": "1.09 eV, 202% of their mean size (0.24 eV without RPBE)", "signs": "differ, but only by RPBE's"}, "reaction_energy_eV": {"rev-vdW-DF2": 0.03, "r²SCAN+rVV10": 0.16, "optB88-vdW": 0.08, "RPBE": 0.15, "range": "0.13 eV, 124% of their mean size (0.13 eV without RPBE)", "signs": "too near zero to tell"}, "rates": {"about": "By transition-state theory, at kT/h over the highest in free energy of the top and the two sides, with no tunnelling, diffusion or count of equivalent paths. Where two fragments meet, a constant is per site, and is to be multiplied by both coverages. The adsorbate's atoms vibrate harmonically on a rigid slab, with imaginary modes and those under 50 cm⁻¹ raised to that, which understates the entropy of what is loosely bound.", "°C": [200, 300, 400], "forward": {"rev-vdW-DF2_zero_point_change_to_the_top_eV": -0.15, "rev-vdW-DF2_prefactor_over_the_top_at_300_°C_per_s": "4.9e+12", "log10_rate_constant_per_s": {"rev-vdW-DF2": [8.7, 9.5, 10.0], "r²SCAN+rVV10": [7.3, 8.3, 9.0], "optB88-vdW": [7.8, 8.7, 9.4], "RPBE": [7.0, 8.0, 8.8], "range": [1.7, 1.5, 1.2], "range_without_RPBE": [1.4, 1.2, 1.0]}}, "backward": {"rev-vdW-DF2_zero_point_change_to_the_top_eV": -0.02, "rev-vdW-DF2_prefactor_over_the_top_at_300_°C_per_s": "9.4e+12", "log10_rate_constant_per_s": {"rev-vdW-DF2": [7.9, 8.8, 9.5], "r²SCAN+rVV10": [7.9, 8.8, 9.5], "optB88-vdW": [7.5, 8.5, 9.2], "RPBE": [7.4, 8.5, 9.2], "range": [0.5, 0.3, 0.3], "range_without_RPBE": [0.4, 0.3, 0.3]}}, "from_the_gas": {"about": "Of an ideal gas that is trapped at every collision, and then either leaves or takes this step, on 15 sites a nm².", "collisions_per_site_and_s_at_10_Pa": [15000.0, 14000.0, 13000.0], "log10_chance_per_collision": {"rev-vdW-DF2": [0.0, 0.0, 0.0], "r²SCAN+rVV10": [0.0, 0.0, 0.0], "optB88-vdW": [0.0, 0.0, -0.1], "RPBE": [-6.9, -6.3, -5.8], "range": [6.9, 6.3, 5.8], "range_without_RPBE": [0.0, 0.0, 0.1]}}}, "in_rev-vdW-DF2": {"apart": {"C2H4*": "C to 1 Co; C to 3 Co", "CH2CH*": "C to 3 Co; H to 1 Co; C to 1 Co", "H*": "H to 3 Co"}, "along_the_path": {"before": {"eV_against_the_top_on_the_structures_mesh": -0.47, "parting_C4–H5_Å": 1.13, "bonded": "C to 2 Co (×2)"}, "top": {"eV_against_the_top_on_the_structures_mesh": 0.0, "parting_C4–H5_Å": 1.67, "bonded": "C to 2 Co (×2); H to 1 Co"}, "after": {"eV_against_the_top_on_the_structures_mesh": -0.44, "parting_C4–H5_Å": 2.71, "bonded": "C to 2 Co; C to 3 Co; H to 3 Co"}}, "at_the_top": {"bonds_to_the_slab_Å": {"C1–Co(s)": [2.04, 2.24], "C4–Co(s)": [1.9, 2.03], "H5–Co(s)": [1.53]}, "own_bonds_Å": {"C1–H2": 1.1, "C1–H3": 1.14, "C1–C4": 1.44, "C4–H6": 1.1}, "bader_charge_e": -0.53, "bader_charges_e": {"C1": -0.24, "H2": 0.05, "H3": 0.01, "C4": -0.33, "H5": -0.07, "H6": 0.05}, "work_function_eV": {"clean": 5.21, "with_it": 4.61}, "d_band_centre_of_the_bonded_atoms_when_clean_eV": -1.39, "moment_of_the_cell_μB": {"clean": 106.89, "with_it": 105.22}, "largest_move_of_a_slab_atom_Å": 0.1, "wavenumbers_cm-1": "823i 133 222 277 377 454 544 691 810 888 982 1091 1139 1398 1809 2533 2949 3005", "structure_Å": "C1 0.00 0.00 1.79; H2 -0.78 0.03 2.56; H3 0.62 0.95 1.86; C4 0.74 -1.21 1.54; H5 2.38 -0.88 1.50; H6 0.69 -2.04 2.26; Co(s) -0.63 -0.90 0.07; Co(s) 0.58 1.26 0.03; Co(s) 1.90 -0.97 0.05"}}, "notes": ["No barrier was sought between the gas and its adsorbed state."], "run_times": ["a search for a fragment's poses with the learned potential PET-MAD (70 atoms): 160 s on 16 vCPUs (Intel Xeon).", "a search for a step's saddles with the learned potential PET-MAD (70 atoms): 546 s on 16 vCPUs (AMD EPYC).", "rev-vdW-DF2 search for a saddle and its ends in our DFT code, with the learned potential PET-MAD choosing the steps, 2 runs (70 atoms): 642 to 2,179 s each on 16 vCPUs (AMD EPYC, Intel Xeon).", "rev-vdW-DF2 relaxation of a slab in our DFT code (64 atoms): 82 s on 16 vCPUs (Intel Xeon).", "rev-vdW-DF2 single point on a slab in our DFT code, with a search for lower electronic states, 3 runs (64 to 70 atoms): 138 to 380 s each on 16 vCPUs (AMD EPYC, Intel Xeon).", "r²SCAN+rVV10 single point on a slab in our DFT code, with a search for lower electronic states, 2 runs (64 to 70 atoms): 241 to 280 s each on 16 vCPUs (AMD EPYC).", "optB88-vdW single point on a slab in our DFT code, with a search for lower electronic states, 2 runs (64 to 70 atoms): 155 to 277 s each on 16 vCPUs (AMD EPYC, Intel Xeon).", "RPBE single point on a slab in our DFT code, with a search for lower electronic states, 2 runs (64 to 70 atoms): 124 to 149 s each on 16 vCPUs (AMD EPYC).", "searches for saddles and their ends with a learned potential, and not DFT (70 atoms): 5 s on one shared H100.", "rev-vdW-DF2 force constants of an adsorbate by finite differences in our DFT code (70 atoms): 1,376 s on 16 vCPUs (Intel Xeon)."]}